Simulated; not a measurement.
{"film": "amorphous Ga–Zn oxide (Ga:Zn = 1:5)", "defect": "one added H", "method": "Plane-wave PAW DFT in VASP 6.6.1, with the potentials In_d, Ga_d_GW, Zn, O and H, at 450 eV, in a periodic amorphous cell of about 72 metal atoms, made self-consistent at the one k-point (¼, ¼, ¼). Each run begins with a rough one in PBEsol, which in a charged cell gives a BRMIX warning, as it starts from neutral atoms. Every run is a single point at a structure that r²SCAN relaxed in our DFT code, in a cell that a learned potential had quenched. A defect's structure is a minimum from a search about one site. It needn't be the lowest there, nor its charge the stable one. The cell has one defect for about 100 O, and a uniform background cancels any charge. Its O are matched to the perfect film's by the least movement, which also names any vacant site, and a distance from the defect is from the nearest of that site and its H. r²SCAN and LAK are meta-GGAs, and HSE06 is a screened hybrid. A quadrupole coupling, as NMR sees it, is C_Q = eQV_zz/h, where V_zz is the largest principal value in size of the electric field gradient at the nucleus, with the atoms at rest and no spin. η is that tensor's asymmetry, from 0 to 1, and near 1 the sign of C_Q means little. Q is 2.85783 for ²H, −25.58 for ¹⁷O, 772 for ¹¹⁵In, 107 for ⁷¹Ga and 122 for ⁶⁷Zn, in mb (Pyykkö, Mol. Phys. 116, 1328, 2018), the last good to 8%. The cores are frozen, so their polarisation is left out. The atoms described are any H, any hydroxyl's O, the nearest metal to any H on metal and, where electrons are trapped, the nearby metal or pair of metals whose spheres gain most s electrons in r²SCAN. Beside an H, those must also match the metals that hold the electrons in our DFT code. If that leaves no O or no metal, the most changed one is added, which is that within 4 Å whose 1s level the defect moves most, up or down. In, Ga and Zn count as bonded to O within 2.65, 2.35 and 2.5 Å, and to H within 2.45, 2.2 and 2.25, and H to O within 1.3.", "film's_making": "The film is modelled by 7 cubic, periodic and stoichiometric cells of 150 atoms, with no surface and no hydrogen of their own. A learned potential cooled each from a melt, at 30 K/ps from 1,900 to 700 K, at no pressure. Most compositions were cooled more slowly, but those like this one then tend to crystallise. 1 more of this film's cells was dropped for beginning to crystallise. r²SCAN relaxed the cells to zero pressure, though a cube keeps a shear stress of about 1 GPa, and aged them: it put a vacancy (neutral, and +2) or a proton at each O, or a hydride beside each metal atom, relaxed, undid that and relaxed again, and kept any form that was over 0.04 eV lower with no O–O or metal–metal bond. A wider search can still find lower ones. A sputtered or ALD film isn't made so, and its structure may differ.", "known_errors": "Against PySCF's r²SCAN with all electrons in 11 small molecules, the gradients at In, Ga and Zn were on average 10 to 12% too small with the usual potentials, and 2 to 4% with semicore ones, which free the next s and p shells. With either they were about 4% too small at O, and 3% too large at H. In four cells of amorphous InGaZnO₄, semicore potentials raised In's by 10%, Ga's by 9% and Zn's by 4%. No value here is corrected for that. In five defects' cells with the usual potentials, a cutoff of 600 eV or four k-points moved an element's in r²SCAN by under 1% on average. No larger cell was tried, and no second code has repeated a film.", "lab_check": "Against seven measured couplings of Zn, Ga and O in crystalline oxides and hydroxides, r²SCAN's median miss was 20%, which misses our bar of 15%, LAK's 20% and HSE06's 18%. r²SCAN's were 20 to 26% too small at three Ga, 43% at the one Zn, and up to 17% too large at three O. With semicore potentials, which we tried afterwards, its median miss was 18%. We found none at In or H, or in a film.", "series": "Quadrupole couplings: added H atoms in amorphous Ga–Zn oxide (Ga:Zn = 1:5)", "cell": {"name": "cell 3, site 90", "atoms_with_no_defect": "Ga12 Zn60 O78", "side_Å": 12.41, "film's_density_g/cm³": 5.27}, "charge": "−1", "hydrogen_is": "a hydroxyl", "atoms_within_4_Å_of_the_defect_or_described_below,_by_their_numbers_in_this_cell,_xyz_in_Å": "H 150: 0.00 0.00 0.00; O 118: -0.71 0.66 0.07; O 90: 1.41 -1.24 -0.97; O 110: 1.59 0.37 1.35; Zn 38: 2.07 0.70 -0.61; Zn 16: -0.33 1.10 2.05; Zn 22: -0.42 -1.60 -1.74; Zn 14: -2.27 -0.51 -0.70; Zn 55: -0.72 1.45 -1.84; Zn 58: 2.12 -1.51 1.10; O 79: 1.20 1.58 -2.16; O 101: -2.17 1.99 1.84; O 149: -0.91 -0.12 3.57; O 126: -3.49 -0.88 0.83; O 142: 1.10 -3.24 1.52; Zn 67: -2.64 2.66 0.02; O 104: -3.42 1.16 -1.04; Ga 8: 2.53 1.89 2.04; O 121: -1.38 3.24 -1.40; O 128: -0.23 -3.53 -1.56; Zn 45: 2.69 -1.39 -2.40; O 108: 3.16 2.24 0.23; O 138: 0.92 2.35 3.02", "about_this_form": ["In r²SCAN this form's highest filled level lies over the conduction edge or within 0.3 eV of it, so in a larger cell the band may take its electrons.", "Its H is bonded as at charge +1, and metals nearby trap the two further electrons. Except in Ga-rich films with no In, such forms nearly always lie over their site's form at +1 in HSE06, even with the Fermi level at the conduction edge.", "The film doesn't go back once this defect is undone, so its changes include a lasting rearrangement."], "nuclei": [{"nucleus": "²H of atom 150", "is": "a hydroxyl's H", "neighbours_(and_how_many_O_each_metal_has)": "nearest O at 0.970 and 2.11 Å; its O has Zn at 2.06 Å (5 O), Zn at 2.07 Å (4 O), Zn at 2.10 Å (3 O)", "C_Q_MHz": {"r²SCAN": 0.273, "LAK": 0.272, "HSE06": 0.275}, "η": {"r²SCAN": 0.01, "LAK": 0.01, "HSE06": 0.01}}, {"nucleus": "¹⁷O of atom 118", "is": "a hydroxyl's O", "neighbours_(and_how_many_O_each_metal_has)": "Zn at 2.06 Å (5 O), Zn at 2.07 Å (4 O), Zn at 2.10 Å (3 O); H at 0.970 Å", "from_the_defect_Å": 0.97, "in_the_perfect_film": "Zn at 1.80 Å (3 O), Zn at 1.93 Å (4 O), Zn at 1.93 Å (4 O), Zn at 2.25 Å (5 O)", "moved_from_there_Å": 1.15, "in_the_perfect_film_in_r²SCAN": {"C_Q_MHz": 2.56, "η": 0.91}, "C_Q_MHz": {"r²SCAN": -5.29, "LAK": -5.65, "HSE06": -5.42}, "η": {"r²SCAN": 0.64, "LAK": 0.56, "HSE06": 0.65}}, {"nucleus": "⁶⁷Zn of atom 22", "is": "a metal with a share of the trapped electrons", "neighbours": "O at 1.94, 2.02 and 2.06 Å; nearest metal Zn at 2.38 Å", "from_the_defect_Å": 2.4, "in_the_perfect_film": "O at 1.91, 1.93, 1.96 and 2.00 Å; nearest metal Zn at 2.91 Å", "moved_from_there_Å": 0.52, "s_electrons_gained_in_r²SCAN": 0.07, "in_the_perfect_film_in_r²SCAN": {"C_Q_MHz": 24.0, "η": 0.63}, "C_Q_MHz": {"r²SCAN": -15.7, "LAK": -16.5, "HSE06": -17.5}, "η": {"r²SCAN": 0.77, "LAK": 0.75, "HSE06": 0.71}}], "other_atoms_within_4_Å": {"columns": "the atom (and its neighbours), its distance from the defect in Å, C_Q in MHz in the perfect film in r²SCAN, the same here in r²SCAN, LAK and HSE06, and η here in r²SCAN", "rows": ["O 90 (Zn4) 2.11 -2.30 2.16 2.05 2.19 0.45", "O 110 (GaZn3) 2.11 2.01 -2.71 -2.58 -2.78 0.92", "Zn 38 (5 O) 2.27 25.0 16.6 17.0 16.8 0.20", "Zn 16 (5 O, was 4 O) 2.35 -18.7 12.2 12.5 12.4 0.70", "Zn 14 (3 O) 2.42 -47.5 -22.3 -23.4 -24.6 0.46", "Zn 55 (4 O) 2.45 14.0 11.8 11.9 11.6 0.53", "Zn 58 (5 O) 2.82 9.0 -12.7 -12.9 -13.2 0.70", "O 79 (GaZn3) 2.93 2.40 2.61 2.35 2.79 0.74", "O 101 (Zn4) 3.47 -1.17 2.90 2.78 2.98 0.28", "O 149 (Zn4) 3.68 2.20 1.81 1.73 1.86 0.95", "O 126 (Zn4) 3.70 1.93 -3.57 -3.41 -3.65 0.38", "O 142 (GaZn3) 3.75 2.69 2.88 2.56 3.03 0.42", "Zn 67 (4 O) 3.75 7.2 8.9 9.1 9.0 0.96", "O 104 (Zn4) 3.75 1.98 1.11 -1.01 1.20 0.95", "Ga 8 (5 O) 3.76 8.2 5.8 5.9 6.0 0.53", "O 121 (Zn4) 3.79 1.72 1.48 1.43 1.52 0.79", "O 128 (GaZn3) 3.86 2.53 -2.84 -2.74 -3.00 0.34", "Zn 45 (4 O) 3.87 25.6 30.4 31.0 30.8 0.35", "O 108 (GaZn3) 3.88 -2.48 -2.61 -2.52 -2.69 0.41", "O 138 (GaZn3) 3.93 -2.55 -2.59 -2.49 -2.68 0.77"]}, "run_times": ["r²SCAN ground state, with core levels and field gradients, in VASP, 2 runs (150 to 151 atoms): 306 to 329 s each on 16 vCPUs (AMD EPYC, Intel Xeon).", "LAK ground state, with core levels and field gradients, in VASP (151 atoms): 537 s on 16 vCPUs (AMD EPYC).", "HSE06 ground state, with core levels and field gradients, in VASP (151 atoms): 2,713 s on 16 vCPUs (AMD EPYC)."]}